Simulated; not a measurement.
{"formula": "TlBiTeSe", "space_group": "R3m", "property": "effective masses", "method": {"name": "r²SCAN+rVV10 without spin–orbit coupling or phonons, as the bare bands' conductivity masses, averaged over each edge's carriers at 300 K", "program": "The DFT code and BoltzTraP2 26.3.1", "known_error": "In our tests on two lead chalcogenides, of whose gaps spin–orbit coupling takes much, masses without it were about four times the measured ones or more."}, "notes": ["A carrier's mass is the harmonic mean over directions.", "The distance to the next band is the least at one k-point, among the states within 0.1 eV of the edge.", "The remaining notes are on the crystal's structure and ground state.", "The ground state's two gaps alone don't show whether spin–orbit coupling has inverted the bands.", "Without spin–orbit coupling, the gap in r²SCAN+rVV10 of a compound of Pb, Bi or Po can be far wider than the real one, as it is in PbTe and Bi₂Te₃.", "With spin–orbit coupling a gap in r²SCAN+rVV10 is usually too narrow, unless the bands are inverted, so it needn't be nearer the real one than the gap without."], "caution": "Some of these results are doubtful; see the notes after them.", "values": {"electron_mass_mₑ": 0.15, "electron_masses_by_direction_mₑ": {"in the ab plane": 0.13, "along c": 0.2}, "electron_density_of_states_mass_mₑ": 0.14, "effective_density_of_conduction_states_at_300_K_per_cm3": 1.3e+18, "conduction_bottom_at": "Γ", "distance_to_the_next_conduction_band_eV": 0.86, "hole_mass_mₑ": 0.19, "hole_masses_by_direction_mₑ": {"in the ab plane": 0.17, "along c": 0.27}, "hole_density_of_states_mass_mₑ": 0.17, "effective_density_of_valence_states_at_300_K_per_cm3": 1.8e+18, "valence_top_at": "Γ", "distance_to_the_next_valence_band_eV": 1.06}, "structure": {"cell": {"a": 4.384, "c": 23.126}, "sites": [["Tl", "3a", 0, 0, 0], ["Bi", "3a", 0, 0, 0.4865], ["Te", "3a", 0, 0, 0.231], ["Se", "3a", 0, 0, 0.7496]], "relaxed_in": "r²SCAN+rVV10", "starting_structure": "a calculated one from the Open Quantum Materials Database"}, "ground_state": {"method": "r²SCAN+rVV10", "program": "dft", "energy_above_hull_meV_per_atom": 4, "magnetic_order": "none"}, "notes_on_the_results": {"notes": ["Spin–orbit coupling, which is left out, takes much of HSE06's gap, so the real masses may be far from these, and even several times lighter.", "Spin–orbit coupling may invert these bands, which would make these masses false."]}, "run_times": {"this_property": ["r²SCAN+rVV10 single point with band energies, 4 runs (4 atoms, 196 k-points): from 19 s (bands at 58 k-points) to 32 s (bands at 258 k-points) on 4 vCPUs (Intel Xeon), summing to 1.8 min.", "r²SCAN+rVV10 single point with band energies, 2 runs (4 atoms, 196 k-points, bands at 320 k-points): 12 to 13 s each on 16 vCPUs (Intel Xeon).", "BoltzTraP2, band interpolation and Boltzmann transport (4 atoms, 2 bands, 580 irreducible k-points): 33 s on 4 vCPUs (AMD EPYC).", "Together these used 16 vCPU-minutes."]}}